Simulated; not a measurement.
{"formula": "Pb2O3", "space_group": "P2_1/c", "property": "an insulator's quasiparticle gap, as photoemission measures it", "method": {"name": "G₀W₀, starting from the crystal as relaxed in r²SCAN", "program": "dft", "settings": {"start": "HSE06"}, "as_run": ["G₀W₀ from HSE06, by the DFT code, on the structure that r²SCAN relaxed in the DFT code, with the screening's full dependence on frequency and without spin–orbit coupling or phonons."], "by_quantity": ["band gap, least direct gap: G₀W₀ from HSE06"], "in_general": "One step of many-body perturbation theory corrects a starting functional's band edges for screened exchange and correlation. Excitons, phonons and spin–orbit coupling, which usually lower absorption edges, are left out. Started from r²SCAN it averaged 0.1 eV above 24 simple solids' measured gaps, and started from HSE06 0.3, scattering by 0.2. From r²SCAN, shallow filled d levels left gaps too narrow, by 1.4 eV in CuCl and 0.5 in ZnO, probably partly because our basis is incomplete. The DFT code calculates the quasiparticle levels. Our own scripts extrapolate them in plane waves and k-points, interpolate the corrections onto the crystal's denser bands, and for heavy atoms may estimate spin–orbit coupling from its effect in r²SCAN."}, "notes": ["G₀W₀ from HSE06, by the DFT code, on the structure that r²SCAN relaxed in the DFT code, with the screening's full dependence on frequency and without spin–orbit coupling or phonons."], "caution": "Some of these results are doubtful; see the notes after them.", "values": {"band_gap_by_G₀W₀_from_HSE06_in_eV": 2.52, "least_direct_gap_by_G₀W₀_from_HSE06_in_eV": 2.64, "excess_of_the_least_direct_gap_over_the_band_gap_by_G₀W₀_from_HSE06_in_eV": 0.12}, "structure": {"cell": {"a": 7.601, "b": 5.673, "c": 7.879, "beta": 113.02}, "sites": [["Pb", "4e", 0.0871, 0.2457, 0.1165], ["Pb", "4e", 0.3876, 0.7423, 0.8499], ["O", "4e", 0.0629, 0.0697, 0.3584], ["O", "4e", 0.1907, 0.5899, 0.551], ["O", "4e", 0.3677, 0.1272, 0.7621]], "relaxed_in": "r²SCAN", "starting_structure": "a calculated one from the Materials Project"}, "notes_on_the_results": {"notes": ["Band gap by G₀W₀: 2.52 eV, indirect, from a point near k = (0, 0.17, 0) to the zone-boundary point k = (0.5, 0, 0). The least direct gap is 2.64 eV, at the zone-boundary point k = (0.5, 0, 0). Here k is in the reciprocal axes of the conventional cell.", "In HSE06, G₀W₀'s two edge states lie 2.00 eV apart. With bare exact exchange in place of HSE06's exchange and correlation they would lie 7.4 eV apart, so screening takes back 4.9 eV. The quasiparticles' weights Z are 0.78 at the top and 0.80 at the bottom.", "Convergence: 24 k-points, with the screening and the empty bands cut off at 100 eV, give an unconverged 2.50 eV. Extrapolating the mesh, from 8 and 24 points, changes that by −0.01 eV. Extrapolating the basis, by runs with harder PAW files and cutoffs of up to 260 eV on a coarser mesh, from r²SCAN, and by a remainder that is fitted to higher cutoffs in small cells, changes it by +0.03 eV. An edge lies between the mesh's points, where the correction is interpolated. The numerical error is about ±0.06 eV, mostly from the basis.", "Spin–orbit coupling changes r²SCAN's gap by under 0.02 eV."], "on_the_method": {"caveats": ["An edge lies between the mesh's points, where the correction is interpolated. The numerical error is about ±0.06 eV, mostly from the basis."], "uncertainty_of_the_calculation": {"band gap": "0.06 eV"}}}, "run_times": {"this_calculation": ["G₀W₀@HSE06 quasiparticle energies with their ground state (20 atoms, 8 k-points, 802 bands, 100 eV screening cutoff): 2.1 min on 4 vCPUs (AMD EPYC).", "G₀W₀@HSE06 quasiparticle energies with their ground state (20 atoms, 24 k-points, 802 bands, 100 eV screening cutoff): 2.2 min on 16 vCPUs (Intel Xeon).", "G₀W₀@r²SCAN quasiparticle energies with their ground state, 3 runs (20 atoms, 2 k-points): from 18 s (802 bands, 100 eV screening cutoff) to 64 s (1,629 bands, 165 eV screening cutoff) on 4 vCPUs (AMD EPYC), summing to 2.0 min.", "G₀W₀@r²SCAN quasiparticle energies with their ground state (20 atoms, 2 k-points, 3,101 bands, 260 eV screening cutoff): 30 s on 16 vCPUs (AMD EPYC).", "r²SCAN single point with band energies, 2 runs (20 atoms, 36 k-points): 14 s (bands at 2 k-points) and 16 s (bands at 8 k-points) on 4 vCPUs (AMD EPYC).", "r²SCAN+SOC single point with band energies (20 atoms, 36 k-points, with a search for the band edges over many further k-points): 13 s on 16 vCPUs (AMD EPYC).", "Together these used 65 vCPU-minutes."]}}